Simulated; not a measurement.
{"formula": "TlCuPaS4", "space_group": "P2_1/m", "property": "band gap", "method": {"name": "HSE06, without phonons or spin–orbit coupling, but for the values that name the coupling", "program": "dft", "known_error": "In our tests HSE06 closed several narrow gaps, of up to 0.3 eV, and an optical one of 0.75 eV. A zero can also be false where the real crystal has a lower symmetry."}, "notes": ["The calculation keeps the crystal's symmetry, so it could miss a gap that needs orbitals or charges to order, or atoms to pair.", "The remaining notes are on the crystal's structure and ground state.", "Few compounds of Pa have been made, so a missing competing phase is likelier than usual."], "values": {"band_gap_eV": 0.0, "band_gap_with_spin_orbit_eV": 0.0}, "structure": {"cell": {"a": 6.667, "b": 5.572, "c": 8.984, "beta": 107.88}, "sites": [["Tl", "2e", 0.2408, 0.25, 0.4499], ["Cu", "2e", 0.7418, 0.25, 0.8228], ["Pa", "2e", 0.2339, 0.25, 0.9407], ["S", "2e", 0.9294, 0.25, 0.0821], ["S", "2e", 0.9513, 0.25, 0.6679], ["S", "4f", 0.4807, 0.5158, 0.8008]], "relaxed_in": "r²SCAN", "starting_structure": "a calculated one from the Alexandria database"}, "ground_state": {"method": "r²SCAN", "program": "dft", "energy_above_hull_meV_per_atom": 12, "band_gap_eV": 0.0, "band_gap_with_spin_orbit_eV": 0.0, "magnetic_order": "none"}, "notes_on_the_results": {"notes": ["When HSE06 is made self-consistent with spin–orbit coupling, there is still no gap."]}, "run_times": {"this_property": ["HSE06 single point with band energies (14 atoms, 48 k-points, bands at 8 k-points): 7.7 min on 16 vCPUs (Intel Xeon).", "HSE06 single point (14 atoms, 48 k-points): 2.9 min on 16 vCPUs (Intel Xeon).", "r²SCAN+SOC single point with band energies (14 atoms, 90 k-points, with a search for the band edges over many further k-points): 30 s on 16 vCPUs (Intel Xeon).", "HSE06+SOC single point with band energies (14 atoms, 48 k-points, bands at 1 k-point): 39 min on 32 vCPUs (Intel Xeon).", "Together these used 24 vCPU-hours."]}}